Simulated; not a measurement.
{"formula": "Cu2ZnSiS4", "space_group": "Pmn2_1", "property": "Seebeck coefficient against doping and temperature", "of": {"carriers": "holes"}, "method": {"name": "Boltzmann equation at a constant relaxation time, on r²SCAN's bands with spin–orbit coupling", "program": "The DFT code and BoltzTraP2 26.3.1", "known_error": "In our only tests with gaps over 1 eV in r²SCAN, on three oxides and TiCoSb, whose gaps reach 2.2 eV, it fell short of all 14 measured coefficients, typically by a third."}, "notes": ["BoltzTraP2 interpolated the bands from 129 k-points that symmetry leaves distinct, and misses further points near the edges by about 1 meV.", "Each mass is that of one parabolic band with as many holes and the same conductivity or Seebeck coefficient.", "The values without an axis are for grains of all orientations side by side.", "While one sign of carrier conducts, the coefficient depends on how the relaxation time changes with energy, and not on its length. The second set of values has scattering in proportion to the density of states, which in doped crystals missed measurements by more, nearly always falling short, and sometimes had the wrong sign.", "Doping only moves the Fermi level in the static crystal's bands, which is crude at 10²¹ per cm³. Phonon drag and polarons are left out, and whether the crystal can be so doped or so heated isn't calculated.", "The remaining notes are on the crystal's structure and ground state.", "r²SCAN puts Cu's and Ag's filled d levels too high, so such a compound's gap is typically 0.6 to 1.1 eV too narrow, and can close."], "caution": "Some of these results are doubtful; see the notes after them.", "structure": {"cell": {"a": 7.311, "b": 6.411, "c": 6.116}, "sites": [["Cu", "4b", 0.248, 0.1718, 0], ["Zn", "2a", 0, 0.3482, 0.4907], ["Si", "2a", 0, 0.6703, 0.9897], ["S", "2a", 0, 0.3554, 0.8739], ["S", "2a", 0, 0.6803, 0.3405], ["S", "4b", 0.2371, 0.8341, 0.8712]], "relaxed_in": "r²SCAN", "starting_structure": "a measured one from the Crystallography Open Database"}, "values": {"net_doping_per_cm3": [1e+18, 1e+19, 1e+20, 1e+21], "seebeck_coefficient_microvolt_per_K": {"300 K": [534, 338, 162, 67], "600 K": [657, 460, 271, 127], "900 K": [733, 535, 341, 170]}, "seebeck_coefficient_with_scattering_by_density_of_states_microvolt_per_K": {"300 K": [466, 271, 98, 18], "600 K": [567, 370, 180, 44], "900 K": [634, 437, 243, 80]}, "seebeck_coefficient_by_axis_microvolt_per_K": {"a": {"300 K": [527, 331, 156, 64], "600 K": [649, 451, 263, 119], "900 K": [722, 524, 329, 158]}, "b": {"300 K": [539, 343, 160, 74], "600 K": [661, 464, 275, 150], "900 K": [754, 556, 363, 200]}, "c": {"300 K": [554, 358, 181, 70], "600 K": [676, 479, 288, 133], "900 K": [749, 551, 356, 180]}}, "conductivity_over_relaxation_time_1e18_per_ohm_m_s": {"300 K": [0.024, 0.24, 2.2, 16], "600 K": [0.019, 0.19, 1.8, 15], "900 K": [0.015, 0.15, 1.5, 13]}, "conductivity_over_relaxation_time_by_axis_1e18_per_ohm_m_s": {"a": {"300 K": [0.048, 0.47, 4.2, 29], "600 K": [0.036, 0.35, 3.4, 26], "900 K": [0.028, 0.28, 2.7, 22]}, "b": {"300 K": [0.0093, 0.092, 0.87, 5.5], "600 K": [0.0074, 0.074, 0.71, 5.9], "900 K": [0.0064, 0.064, 0.63, 5.8]}, "c": {"300 K": [0.014, 0.14, 1.4, 13], "600 K": [0.013, 0.13, 1.3, 12], "900 K": [0.012, 0.12, 1.2, 11]}}, "undoped_seebeck_coefficient_microvolt_per_K": {"900 K": -707}, "undoped_seebeck_coefficient_with_scattering_by_density_of_states_microvolt_per_K": {"900 K": -982}, "undoped_seebeck_coefficient_by_axis_microvolt_per_K": {"a": {"900 K": -672}, "b": {"900 K": -830}, "c": {"900 K": -682}}, "undoped_conductivity_over_relaxation_time_1e18_per_ohm_m_s": {"900 K": 8.9e-05}, "undoped_conductivity_over_relaxation_time_by_axis_1e18_per_ohm_m_s": {"a": {"900 K": 0.00014}, "b": {"900 K": 5.5e-05}, "c": {"900 K": 6.8e-05}}, "undoped_carriers_of_each_sign_per_cm3": {"900 K": 1000000000000000.0}, "fermi_level_below_the_valence_band_top_eV": {"300 K": [-0.1, -0.04, 0.04, 0.18], "600 K": [-0.26, -0.14, -0.01, 0.16], "900 K": [-0.46, -0.28, -0.09, 0.12]}, "conductivity_mass_in_electron_masses": {"300 K": [1.2, 1.2, 1.3, 1.8], "600 K": [1.5, 1.5, 1.6, 1.9], "900 K": [1.8, 1.8, 1.9, 2.2]}, "seebeck_mass_in_electron_masses": {"300 K": [1.4, 1.4, 1.5, 2.3], "600 K": [1.8, 1.8, 1.9, 2.4], "900 K": [2.1, 2.1, 2.2, 2.5]}, "highest_power_factor_over_relaxation_time_1e10_W_per_m_K2_s": {"300 K": 7.1, "600 K": 24, "900 K": 38}, "doping_at_that_power_factor_per_cm3": {"300 K": 1e+21, "600 K": 1e+21, "900 K": 1e+21}, "seebeck_coefficient_at_that_power_factor_microvolt_per_K": {"300 K": 67, "600 K": 127, "900 K": 170}, "with_a_coefficient_of_at_least_100_microvolt_per_K": {"highest_power_factor_over_relaxation_time_1e10_W_per_m_K2_s": {"300 K": 6.4}, "doping_at_that_power_factor_per_cm3": {"300 K": 3e+20}, "seebeck_coefficient_at_that_power_factor_microvolt_per_K": {"300 K": 100}}, "gap_of_these_bands_eV": 1.78}, "ground_state": {"method": "r²SCAN", "program": "dft", "energy_above_hull_meV_per_atom": 0, "magnetic_order": "none"}, "notes_on_the_results": {"notes": ["The bands have a gap of 1.79 eV, against a gap of 1.79 eV without spin–orbit coupling.", "Within 0.3 eV of their top, the valence bands have maxima at Γ (one valley), at Γ (one valley, 0.16 eV lower), at Γ (one valley, 0.23 eV lower) and at Γ (one valley, 0.28 eV lower).", "The undoped values hang on the gap, and the coefficient above all on the assumption that electrons and holes have the same relaxation time. At 900 K they hold only for a perfect crystal, since a real one's defects can outnumber so few carriers. At 900 K the coefficient can be tens of μV/K off, since the sums count no state over 18 kT from the Fermi level. At 300 and 600 K the gap is too wide for the sums to give them.", "The highest power factor is sought among the dopings of 10¹⁷ to 10²¹ per cm³ that give the coefficient the carriers' own sign, and leave the Fermi level within 0.5 eV of the gap. At 300, 600 and 900 K it is still rising at one of those limits. At 300 K its coefficient is under 100 μV/K in size, so the carriers' own conduction of heat would leave a poor thermoelectric."]}, "run_times": {"this_property": ["r²SCAN+SOC single point with band energies, 3 runs (16 atoms, 36 k-points): from 42 s (bands at 26 k-points) to 1.9 min (bands at 36 k-points) on 16 vCPUs, summing to 4.3 min.", "BoltzTraP2, band interpolation and Boltzmann transport (16 atoms, 28 bands, 129 irreducible k-points): 6 s on 4 vCPUs (Intel Xeon).", "BoltzTraP2, band interpolation and search for valleys (16 atoms, 28 bands, 129 irreducible k-points): 3 s on 4 vCPUs (Intel Xeon).", "Together these used 70 vCPU-minutes."]}}